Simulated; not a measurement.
{"subject": "Diffusion of Ar along the Σ7 (21-30)[0001] symmetric tilt boundary of Ru (hcp)", "series": ["Solutes and the host's own atoms diffusing along the Σ7 (21-30)[0001] symmetric tilt boundary of Ru (hcp), in which the moving element changes", "Diffusion of Ar along grain boundaries of Ru (hcp), in which the boundary changes", "Diffusion of Ar along the Σ7 (21-30)[0001] symmetric tilt boundary of metals, in which the host changes"], "method": "Plane-wave PAW r²SCAN, at a cutoff of 450 eV, with no spin–orbit coupling, zero-point energy, tunnelling or entropy. The periodic cell has 108 sites and one defect, 8.3 Å from its images. Its size is fixed, as are the atoms at its second boundary, 12.2 Å away. The perfect crystal's cell has 96 sites, and meshes that are about as dense. A learned potential proposed the defect's forms and the hops between them, some of several atoms at once, within about 4.5 Å of the boundary. An optimiser of ours then relaxed on r²SCAN's forces the forms that might be lowest, and the forms and saddles of the lowest routes, aiming at 0.03 eV/Å, on 6 k-points and with a Gaussian smearing of 0.25 eV. Those runs had no spin. It passed by those of the host's hops that the potential, corrected by the case's DFT results, put about 0.3 eV or more under their route's top. For some lesser hop it found only a path that stays under the route's top, and no saddle. Hops in which atoms pass from site to site in a ring round the cell were left out. Each relaxed hop was traced from end to end, in steps that move no atom by more than about 1 Å, so a short one may have no points but its ends and its top. No frequencies were calculated. Each energy is a single point on 39 k-points, with a search for lower electronic states, extrapolated from a smearing of 0.15 eV. There the program solves a few k-points and interpolates to the rest, and the search's trials take a coarser mesh. The other methods are such single points on r²SCAN's deciding structures, on 39 k-points, scaled to their own volume of Ru: PBEsol (360 eV, lengths × 0.9954) and RPBE (360 eV, lengths × 1.0116). Lengths, charges and moments are r²SCAN's. A route is a chain of hops that carries Ar on without end, at least partly along the named direction, and its migration barrier is its highest point over that defect's lowest form. A guest and its vacancy or extra atom travel together, within about half the cell's width, so routes on which they part are left out. Each activation energy counts from the lowest state in its own cell, so where the boundary binds the mover it can have a higher one than the crystal and still carry more. An activation energy adds the cost of forming that defect from the lowest state of Ar in the same cell, with the host's atoms taken from or given to the perfect crystal.", "known_errors": "In random cases without a gap, a second search, twice as hard and on another potential, changed the easiest direction's value by 0.03 eV on average (2% of the mean value), and by over 0.1 eV in 4 of 32, and the other direction's by 0.02 eV on average (1% of the mean value), and by over 0.1 eV in 3 of 32. In tests, mostly of metals' grain boundaries, a new search in a cell of about twice the area changed the easiest direction's value by 0.15 eV on average (8% of the mean value), and by over 0.1 eV in 7 of 12, and the other direction's by 0.13 eV on average (6% of the mean value), and by over 0.1 eV in 3 of 11. One ordered boundary or interface at 0 K isn't a real one, which is more disordered and has many routes.", "lab_check": "This sort missed its lab check, of activation energies in metals. Differences between guests in one metal were off by 0.41 eV, or 148% of their measured size. Differences between metals' self-diffusion were off by 0.50 eV, or 54% of their measured size. Most guests' measurements are of the triple product, which includes segregation, and were compared with the route's top over the guest in the perfect crystal. The median of three of our higher-energy boundaries stood for a polycrystal. Each was taken in its easiest direction, though a real polycrystal needs the harder ones too.", "clean_boundary": {"method": "r²SCAN", "crystal": "hcp", "sigma": 7, "disorientation_deg": 21.79, "energy_J_m2": 1.841, "excess_volume_A": 0.29, "work_of_separation_J_m2": 5.22, "roomiest_hole_radius_A": 2.02, "roomiest_hole_radius_in_the_bulk_A": 1.89, "repeat_in_coincidence_cells": 1, "found_by": "A search of 1,330 trials on interatomic potentials, ranked by the learned PET-MAD, varied the grains' slide, the boundary's number of atoms and its repeat, at the crystal's composition. r²SCAN relaxed the lowest candidates, and this is the lowest of those that ended soundly, or the simplest that ties with it."}, "doubts": ["Some of these results are doubtful; see the notes after them."], "in_the_perfect_crystal": [{"defect": "Ar on a site", "searched": {"PET-MAD": {"starts": 5, "forms": 1}, "r²SCAN": {"forms": 1}}, "forms": [{"form": "A", "Ar": {"neighbours_A": {"Ru": [2.72, 2.72, 2.72, 2.72, 2.73, 2.73, 2.79, 2.8, 2.8, 2.8, 2.8, 2.8]}, "next_atom_beyond_those_A": 3.76, "Voronoi_volume_A3": 14.9, "from_the_nearest_Ru_site_A": 0.0, "Bader_charge_e": -0.15}, "over_the_lowest_form_eV": {"r²SCAN": 0.0}}], "lowest_form_over_the_lowest_state_of_Ar_here_eV": {"r²SCAN": 0.0, "PBEsol": 0.0, "RPBE": 0.0}}, {"defect": "Ar in place of Ru, with one Ru vacancy", "searched": {"PET-MAD": {"starts": 40, "forms": 12, "paths": 32}, "r²SCAN": {"forms": 3, "paths": 2, "further_tops_looked_at": 1}}, "forms": [{"form": "A", "Ar": {"neighbours_A": {"Ru": [2.44, 2.44, 2.45, 2.45]}, "next_atom_beyond_those_A": 3.06, "Voronoi_volume_A3": 17.7, "from_the_nearest_Ru_site_A": 1.32, "Bader_charge_e": -0.13}, "emptiest_Ru_site_before_it_was_emptied": {"neighbours_A": {"Ru": [2.64, 2.64, 2.64, 2.64, 2.64, 2.64, 2.7, 2.7, 2.7, 2.7, 2.7, 2.7]}, "next_atom_beyond_those_A": 3.78, "Voronoi_volume_A3": 13.5}, "nearest_atom_to_that_site_now_A": 1.32, "Ar_to_that_A": 1.32, "over_the_lowest_form_eV": {"r²SCAN": 0.0}}, {"form": "B", "Ar": {"neighbours_A": {"Ru": [2.41, 2.41, 2.45, 2.51]}, "next_atom_beyond_those_A": 3.01, "Voronoi_volume_A3": 17.6, "from_the_nearest_Ru_site_A": 1.35, "Bader_charge_e": -0.13}, "emptiest_Ru_site_before_it_was_emptied": {"neighbours_A": {"Ru": [2.64, 2.64, 2.64, 2.64, 2.64, 2.64, 2.7, 2.7, 2.7, 2.7, 2.7, 2.7]}, "next_atom_beyond_those_A": 3.78, "Voronoi_volume_A3": 13.5}, "nearest_atom_to_that_site_now_A": 1.36, "Ar_to_that_A": 1.36, "over_the_lowest_form_eV": {"r²SCAN": 0.12}}, {"form": "C", "Ar": {"neighbours_A": {"Ru": [2.63, 2.69, 2.71, 2.73, 2.75, 2.75, 2.76, 2.78, 2.82, 2.85, 2.86, 2.92]}, "next_atom_beyond_those_A": 3.65, "Voronoi_volume_A3": 15.0, "from_the_nearest_Ru_site_A": 0.15, "Bader_charge_e": -0.14}, "emptiest_Ru_site_before_it_was_emptied": {"neighbours_A": {"Ru": [2.64, 2.64, 2.64, 2.64, 2.64, 2.64, 2.7, 2.7, 2.7, 2.7, 2.7, 2.7]}, "next_atom_beyond_those_A": 3.78, "Voronoi_volume_A3": 13.5}, "nearest_atom_to_that_site_now_A": 2.47, "Ar_to_that_A": 4.5, "over_the_lowest_form_eV": {"r²SCAN": 2.01}}], "lowest_form_over_the_lowest_state_of_Ar_here_eV": {"r²SCAN": 0.61, "PBEsol": 0.9, "RPBE": 0.64}, "main_hops": [{"hop": 1, "between_forms": ["A", "C"], "atoms_that_move_A": [["Ru", 2.63], ["Ar", 1.22]], "Ar_at_the_top": {"neighbours_A": {"Ru": [2.44, 2.44, 2.64, 2.72, 2.81, 2.91, 2.91, 3.01, 3.02, 3.03]}, "next_atom_beyond_those_A": 3.17, "Voronoi_volume_A3": 15.9, "Bader_charge_e": -0.14}, "top_over_its_two_ends_eV": {"r²SCAN": [3.01, 0.99]}, "top_over_the_lowest_form_eV": {"r²SCAN": 3.01}}, {"hop": 2, "between_forms": ["B", "C"], "atoms_that_move_A": [["Ru", 2.46], ["Ar", 1.22]], "Ar_at_the_top": {"neighbours_A": {"Ru": [2.46, 2.53, 2.54, 2.58, 2.77, 2.84, 2.96, 3.04, 3.11, 3.11, 3.11]}, "next_atom_beyond_those_A": 3.31, "Voronoi_volume_A3": 15.9, "Bader_charge_e": -0.14}, "top_over_its_two_ends_eV": {"r²SCAN": [2.98, 1.09]}, "top_over_the_lowest_form_eV": {"r²SCAN": 3.1}}], "lowest_route_in_any_direction": {"hops_in_a_repeat": 8, "repeat_A": 4.26, "highest_hop": 2, "migration_barrier_eV": {"r²SCAN": 3.1, "PBEsol": 3.18, "RPBE": 2.87}}}, {"defect": "Ar as an interstitial, or on a site beside an interstitial Ru atom", "not_calculated": "The learned potential put this defect's forms, and any routes that it found, over 1 eV above another's."}], "at_the_boundary": [{"defect": "Ar on a site", "searched": {"PET-MAD": {"starts": 35, "forms": 19}, "r²SCAN": {"forms": 1}}, "forms": [{"form": "A", "Ar": {"height_A": 0.63, "neighbours_A": {"Ru": [2.71, 2.74, 2.83, 2.91, 2.91, 2.91, 2.91, 3.09, 3.09, 3.12, 3.12, 3.33, 3.39]}, "next_atom_beyond_those_A": 3.41, "Voronoi_volume_A3": 18.2, "from_the_nearest_Ru_site_A": 0.46, "Bader_charge_e": -0.12}, "over_the_lowest_form_eV": {"r²SCAN": 0.0}}], "lowest_form_over_the_lowest_state_of_Ar_here_eV": {"r²SCAN": 0.0, "PBEsol": 0.0, "RPBE": 0.0}}, {"defect": "Ar in place of Ru, with one Ru vacancy", "searched": {"PET-MAD": {"starts": 292, "forms": 196, "paths": 507}, "r²SCAN": {"forms": 28, "paths": 12, "further_tops_looked_at": 36}}, "forms": [{"form": "A", "Ar": {"height_A": 0.66, "neighbours_A": {"Ru": [2.69, 2.72, 2.87, 2.88, 3.01, 3.01, 3.22, 3.24, 3.24, 3.32, 3.33]}, "next_atom_beyond_those_A": 3.42, "Voronoi_volume_A3": 20.2, "from_the_nearest_Ru_site_A": 0.99, "Bader_charge_e": -0.1}, "emptiest_Ru_site_before_it_was_emptied": {"height_A": 0.61, "neighbours_A": {"Ru": [2.38, 2.41, 2.55, 2.62, 2.62, 2.65, 2.65, 2.69, 2.91, 3.07, 3.07]}, "next_atom_beyond_those_A": 3.51, "Voronoi_volume_A3": 14.0}, "nearest_atom_to_that_site_now_A": 1.45, "Ar_to_that_A": 1.45, "over_the_lowest_form_eV": {"r²SCAN": 0.0}}, {"form": "B", "Ar": {"height_A": 1.84, "neighbours_A": {"Ru": [2.69, 2.75, 2.86, 2.87, 3.02, 3.03, 3.19, 3.24, 3.24, 3.3, 3.31, 3.38]}, "next_atom_beyond_those_A": 3.49, "Voronoi_volume_A3": 20.2, "from_the_nearest_Ru_site_A": 1.15, "Bader_charge_e": -0.1}, "emptiest_Ru_site_before_it_was_emptied": {"height_A": 1.77, "neighbours_A": {"Ru": [2.38, 2.56, 2.58, 2.58, 2.59, 2.6, 2.66, 2.66, 2.75, 2.75, 2.88]}, "next_atom_beyond_those_A": 3.57, "Voronoi_volume_A3": 13.3}, "nearest_atom_to_that_site_now_A": 1.51, "Ar_to_that_A": 1.51, "host_atoms_well_off_their_sites": 2, "over_the_lowest_form_eV": {"r²SCAN": 0.09}}, {"form": "C", "Ar": {"height_A": 0.03, "neighbours_A": {"Ru": [2.47, 2.53]}, "next_atom_beyond_those_A": 2.83, "Voronoi_volume_A3": 20.8, "from_the_nearest_Ru_site_A": 1.34, "Bader_charge_e": -0.1}, "emptiest_Ru_site_before_it_was_emptied": {"height_A": 1.06, "neighbours_A": {"Ru": [2.41, 2.59, 2.59, 2.7, 2.73, 2.73, 2.74, 2.84, 2.9, 3.07, 3.07]}, "next_atom_beyond_those_A": 3.4, "Voronoi_volume_A3": 15.2}, "nearest_atom_to_that_site_now_A": 1.74, "Ar_to_that_A": 1.74, "over_the_lowest_form_eV": {"r²SCAN": 1.19}}, {"form": "D", "Ar": {"height_A": 0.67, "neighbours_A": {"Ru": [2.44, 2.71, 2.72, 2.76, 2.94, 2.95, 2.96, 3.0, 3.01, 3.09, 3.2, 3.24, 3.28]}, "next_atom_beyond_those_A": 3.89, "Voronoi_volume_A3": 17.0, "from_the_nearest_Ru_site_A": 0.39, "Bader_charge_e": -0.14}, "emptiest_Ru_site_before_it_was_emptied": {"height_A": 0.61, "neighbours_A": {"Ru": [2.38, 2.41, 2.55, 2.62, 2.62, 2.65, 2.65, 2.69, 2.91, 3.07, 3.07]}, "next_atom_beyond_those_A": 3.51, "Voronoi_volume_A3": 14.0}, "nearest_atom_to_that_site_now_A": 2.13, "Ar_to_that_A": 4.83, "over_the_lowest_form_eV": {"r²SCAN": 1.68}}, {"form": "E", "Ar": {"height_A": 0.62, "neighbours_A": {"Ru": [2.4, 2.78, 2.78, 2.8, 3.03, 3.04, 3.04, 3.04, 3.04, 3.11, 3.16, 3.24, 3.32]}, "next_atom_beyond_those_A": 3.86, "Voronoi_volume_A3": 17.7, "from_the_nearest_Ru_site_A": 0.46, "Bader_charge_e": -0.13}, "emptiest_Ru_site_before_it_was_emptied": {"height_A": 1.77, "neighbours_A": {"Ru": [2.38, 2.56, 2.58, 2.58, 2.59, 2.6, 2.66, 2.66, 2.75, 2.75, 2.88]}, "next_atom_beyond_those_A": 3.57, "Voronoi_volume_A3": 13.3}, "nearest_atom_to_that_site_now_A": 2.14, "Ar_to_that_A": 5.38, "over_the_lowest_form_eV": {"r²SCAN": 2.04}}, {"form": "F", "Ar": {"height_A": 0.14, "neighbours_A": {"Ru": [2.41, 2.46, 2.47, 2.47]}, "next_atom_beyond_those_A": 2.97, "Voronoi_volume_A3": 16.4, "from_the_nearest_Ru_site_A": 1.06, "Bader_charge_e": -0.14}, "emptiest_Ru_site_before_it_was_emptied": {"height_A": 0.61, "neighbours_A": {"Ru": [2.38, 2.41, 2.55, 2.62, 2.62, 2.65, 2.65, 2.69, 2.91, 3.07, 3.07]}, "next_atom_beyond_those_A": 3.51, "Voronoi_volume_A3": 14.0}, "nearest_atom_to_that_site_now_A": 1.86, "Ar_to_that_A": 1.86, "over_the_lowest_form_eV": {"r²SCAN": 2.53}}, {"form": "G", "Ar": {"height_A": 0.77, "neighbours_A": {"Ru": [2.42, 2.42, 2.51, 2.61]}, "next_atom_beyond_those_A": 2.98, "Voronoi_volume_A3": 18.4, "from_the_nearest_Ru_site_A": 1.35, "Bader_charge_e": -0.12}, "emptiest_Ru_site_before_it_was_emptied": {"height_A": 0.59, "neighbours_A": {"Ru": [2.64, 2.64, 2.64, 2.64, 2.65, 2.66, 2.66, 2.7, 2.71, 2.76, 2.88, 2.91]}, "next_atom_beyond_those_A": 3.68, "Voronoi_volume_A3": 14.0}, "nearest_atom_to_that_site_now_A": 1.37, "Ar_to_that_A": 1.37, "over_the_lowest_form_eV": {"r²SCAN": 2.54}}], "lowest_form_over_the_lowest_state_of_Ar_here_eV": {"r²SCAN": 0.26, "PBEsol": 0.38, "RPBE": 0.2}, "main_hops": [{"hop": 1, "between_forms": ["E", "C"], "atoms_that_move_A": [["Ru", 2.48], ["Ar", 1.48]], "Ar_at_the_top": {"height_A": 0.39, "neighbours_A": {"Ru": [2.4, 2.51]}, "next_atom_beyond_those_A": 2.83, "Voronoi_volume_A3": 19.4, "Bader_charge_e": -0.11}, "top_over_its_two_ends_eV": {"r²SCAN": [0.78, 1.63]}, "top_over_the_lowest_form_eV": {"r²SCAN": 2.82}}, {"hop": 2, "between_forms": ["E", "D"], "atoms_that_move_A": [["Ru", 1.89]], "Ru_at_the_top": {"height_A": 0.59, "neighbours_A": {"Ru": [2.45, 2.53, 2.53, 2.55, 2.6, 2.61, 2.9]}, "next_atom_beyond_those_A": 3.33, "Voronoi_volume_A3": 16.4, "Bader_charge_e": 0.07, "moment_muB": 0.83}, "top_over_its_two_ends_eV": {"r²SCAN": [0.92, 1.27]}, "top_over_the_lowest_form_eV": {"r²SCAN": 2.95}}, {"hop": 3, "between_forms": ["G", "F"], "atoms_that_move_A": [["Ru", 2.95], ["Ar", 1.26], ["Ru", 0.83]], "Ar_at_the_top": {"height_A": 0.58, "neighbours_A": {"Ru": [2.38, 2.44, 2.54, 2.69, 2.7, 2.74, 2.75]}, "next_atom_beyond_those_A": 3.08, "Voronoi_volume_A3": 15.1, "Bader_charge_e": -0.17}, "top_over_its_two_ends_eV": {"r²SCAN": [2.05, 2.06]}, "top_over_the_lowest_form_eV": {"r²SCAN": 4.59}}], "lowest_route_along_[0001]": {"hops_in_a_repeat": 10, "repeat_A": {"[0001]": 4.26, "[4-510]": 0.0}, "highest_hop": 2, "migration_barrier_eV": {"r²SCAN": 2.95, "PBEsol": 2.94, "RPBE": 2.82}}, "lowest_route_along_[4-510]": {"hops_in_a_repeat": 13, "repeat_A": {"[0001]": 0.0, "[4-510]": 7.15}, "highest_hop": 3, "migration_barrier_eV": {"r²SCAN": 4.59, "PBEsol": 4.4, "RPBE": 4.35}}}, {"defect": "Ar as an interstitial, or on a site beside an interstitial Ru atom", "searched": {"PET-MAD": {"starts": 211, "forms": 104, "paths": 776}, "r²SCAN": {"forms": 17, "paths": 6, "further_tops_looked_at": 29}}, "forms": [{"form": "A", "Ar": {"height_A": 0.58, "neighbours_A": {"Ru": [2.72, 2.77, 2.88, 2.99, 2.99, 3.01, 3.01, 3.13, 3.13, 3.15, 3.16, 3.41, 3.41, 3.42, 3.43]}, "next_atom_beyond_those_A": 3.56, "Voronoi_volume_A3": 19.3, "from_the_nearest_Ru_site_A": 0.49, "Bader_charge_e": -0.11}, "Ru_atom_farthest_off_a_site": {"height_A": 0.5, "neighbours_A": {"Ru": [2.15, 2.49, 2.53, 2.54, 2.6, 2.61, 2.61, 2.62, 2.68]}, "next_atom_beyond_those_A": 3.46, "Voronoi_volume_A3": 13.4, "from_the_nearest_Ru_site_A": 1.5}, "Ar_to_that_A": 4.41, "host_atoms_well_off_their_sites": 1, "over_the_lowest_form_eV": {"r²SCAN": 0.0}}, {"form": "B", "Ar": {"height_A": 0.56, "neighbours_A": {"Ru": [2.48, 2.5, 2.65, 2.81, 2.82, 2.87]}, "next_atom_beyond_those_A": 3.17, "Voronoi_volume_A3": 17.9, "from_the_nearest_Ru_site_A": 0.78, "Bader_charge_e": -0.12}, "Ru_atom_farthest_off_a_site": {"height_A": 0.55, "neighbours_A": {"Ru": [2.18, 2.41, 2.55, 2.55, 2.56, 2.63, 2.66, 2.68], "Ar": [2.87]}, "next_atom_beyond_those_A": 3.45, "Voronoi_volume_A3": 13.6, "from_the_nearest_Ru_site_A": 1.56}, "Ar_to_that_A": 2.87, "host_atoms_well_off_their_sites": 1, "over_the_lowest_form_eV": {"r²SCAN": 0.75}}, {"form": "C", "Ar": {"height_A": 0.66, "neighbours_A": {"Ru": [2.28, 2.38, 2.42, 2.47, 2.55]}, "next_atom_beyond_those_A": 2.93, "Voronoi_volume_A3": 15.0, "from_the_nearest_Ru_site_A": 1.14, "Bader_charge_e": -0.18}, "Ru_atom_farthest_off_a_site": {"height_A": 0.57, "neighbours_A": {"Ar": [2.28], "Ru": [2.33, 2.36, 2.57, 2.6, 2.72, 2.8, 2.88]}, "next_atom_beyond_those_A": 3.08, "Voronoi_volume_A3": 14.2, "from_the_nearest_Ru_site_A": 1.32}, "Ar_to_that_A": 2.28, "host_atoms_well_off_their_sites": 1, "over_the_lowest_form_eV": {"r²SCAN": 1.73}}, {"form": "D", "Ar": {"height_A": 0.42, "neighbours_A": {"Ru": [2.41, 2.49, 2.53, 2.58, 2.72, 2.79, 2.9]}, "next_atom_beyond_those_A": 3.07, "Voronoi_volume_A3": 16.4, "from_the_nearest_Ru_site_A": 0.59, "Bader_charge_e": -0.16}, "Ru_atom_farthest_off_a_site": {"height_A": 0.47, "neighbours_A": {"Ru": [2.2, 2.48, 2.5, 2.5, 2.54, 2.56, 2.61, 2.69, 2.71, 2.88]}, "next_atom_beyond_those_A": 3.37, "Voronoi_volume_A3": 12.8, "from_the_nearest_Ru_site_A": 1.57}, "Ar_to_that_A": 4.49, "host_atoms_well_off_their_sites": 1, "over_the_lowest_form_eV": {"r²SCAN": 3.09}}, {"form": "E", "Ar": {"height_A": 0.15, "neighbours_A": {"Ru": [2.39, 2.45, 2.46, 2.47, 2.61]}, "next_atom_beyond_those_A": 3.14, "Voronoi_volume_A3": 16.7, "from_the_nearest_Ru_site_A": 1.4, "Bader_charge_e": -0.15}, "Ru_atom_farthest_off_a_site": {"height_A": 0.14, "neighbours_A": {"Ru": [2.39, 2.47, 2.59, 2.62, 2.64, 2.66, 2.66, 2.85], "Ar": [2.47]}, "next_atom_beyond_those_A": 3.39, "Voronoi_volume_A3": 14.1, "from_the_nearest_Ru_site_A": 1.5}, "Ar_to_that_A": 2.47, "host_atoms_well_off_their_sites": 5, "over_the_lowest_form_eV": {"r²SCAN": 3.43}}], "lowest_form_over_the_lowest_state_of_Ar_here_eV": {"r²SCAN": 0.95, "PBEsol": 1.05, "RPBE": 0.86}, "main_hops": [{"hop": 1, "between_forms": ["B", "B"], "atoms_that_move_A": [["Ru", 2.74], ["Ru", 2.74], ["Ar", 1.11]], "Ar_at_the_top": {"height_A": 0.67, "neighbours_A": {"Ru": [2.34, 2.38, 2.38, 2.52, 2.52, 2.58]}, "next_atom_beyond_those_A": 3.2, "Voronoi_volume_A3": 14.8, "Bader_charge_e": -0.2}, "top_over_its_two_ends_eV": {"r²SCAN": [1.78, 1.78]}, "top_over_the_lowest_form_eV": {"r²SCAN": 2.53}}, {"hop": 2, "between_forms": ["E", "C"], "atoms_that_move_A": [["Ar", 1.68], ["Ru", 1.49], ["Ru", 1.02], ["Ru", 1.01], ["Ru", 0.84]], "Ar_at_the_top": {"height_A": 0.52, "neighbours_A": {"Ru": [2.26, 2.36, 2.36, 2.5]}, "next_atom_beyond_those_A": 2.79, "Voronoi_volume_A3": 15.5, "Bader_charge_e": -0.18}, "top_over_its_two_ends_eV": {"r²SCAN": [0.13, 1.83]}, "top_over_the_lowest_form_eV": {"r²SCAN": 3.56}}, {"hop": 3, "between_forms": ["one that isn't listed", "one that isn't listed"], "atoms_that_move_A": [["Ru", 2.64], ["Ru", 2.5], ["Ru", 1.5], ["Ru", 1.32]], "Ru_at_the_top": {"height_A": 1.62, "neighbours_A": {"Ru": [2.43, 2.47, 2.49, 2.5, 2.57, 2.78], "Ar": [2.62]}, "next_atom_beyond_those_A": 3.12, "Voronoi_volume_A3": 15.3, "Bader_charge_e": 0.0}, "top_over_the_lowest_form_eV": {"r²SCAN": 3.66}}, {"hop": 4, "between_forms": ["E", "D"], "atoms_that_move_A": [["Ru", 1.35], ["Ru", 1.12], ["Ru", 0.88], ["Ar", 0.82]], "Ar_at_the_top": {"height_A": 0.22, "neighbours_A": {"Ru": [2.36, 2.36, 2.46, 2.52, 2.57]}, "next_atom_beyond_those_A": 3.01, "Voronoi_volume_A3": 16.3, "Bader_charge_e": -0.17}, "top_over_its_two_ends_eV": {"r²SCAN": [0.26, 0.6]}, "top_over_the_lowest_form_eV": {"r²SCAN": 3.69}}], "lowest_route_along_[0001]": {"hops_in_a_repeat": 6, "repeat_A": {"[0001]": 4.26, "[4-510]": 0.0}, "highest_hop": 1, "migration_barrier_eV": {"r²SCAN": 2.53, "PBEsol": 2.37, "RPBE": 2.52}}, "lowest_route_along_[4-510]": {"hops_in_a_repeat": 10, "repeat_A": {"[0001]": 0.0, "[4-510]": 7.15}, "highest_hop": 4, "migration_barrier_eV": {"r²SCAN": 3.69, "PBEsol": 3.69, "RPBE": 3.6}}}], "result": {"in the perfect crystal": {"carried_in_r²SCAN_by": "Ar in place of Ru, with one Ru vacancy", "activation_energy_eV": {"r²SCAN": 3.72, "PBEsol": 4.08, "RPBE": 3.51}}, "along [0001]": {"carried_in_r²SCAN_by": "Ar in place of Ru, with one Ru vacancy", "activation_energy_eV": {"r²SCAN": 3.21, "PBEsol": 3.33, "RPBE": 3.02}}, "along [4-510]": {"carried_in_r²SCAN_by": "Ar as an interstitial, or on a site beside an interstitial Ru atom", "activation_energy_eV": {"r²SCAN": 4.65, "PBEsol": 4.74, "RPBE": 4.46}}, "segregation_energy_eV_negative_if_bound": {"r²SCAN": -3.22, "PBEsol": -3.0, "RPBE": -3.01}, "easiest_top_over_the_lowest_state_in_the_perfect_crystal_eV": {"r²SCAN": -0.01, "PBEsol": 0.32, "RPBE": 0.02}, "easiest_direction_less_the_perfect_crystal_eV": {"r²SCAN": -0.51, "PBEsol": -0.75, "RPBE": -0.49}, "agreement": "The methods agree on the sign. In r²SCAN, PBEsol and RPBE the activation energy is lower along the boundary. They span 0.26 eV, or 35% of the largest.", "with_the_segregation_energy_counted": {"about": "That difference plus the segregation energy is the change in the activation energy of the flux of Ar, while it's dilute and in equilibrium with the perfect crystal. A strongly bound one soon fills its sites, and then gains less.", "easiest_direction_less_the_perfect_crystal_eV": {"r²SCAN": -3.73, "PBEsol": -3.75, "RPBE": -3.5}, "agreement": "The methods agree on the sign. In r²SCAN, PBEsol and RPBE that flux has a lower activation energy along the boundary. They span 0.25 eV, or 7% of the largest."}, "log10_rates": {"about": "The common logarithm of (kT/h) exp(−E/kT), per second, with that activation energy as E. The prefactor is assumed, and entropies and correlation are left out, so it may be off by a few powers of ten.", "at_100_C": {"easiest direction": {"r²SCAN": -30.5, "PBEsol": -32.1, "RPBE": -27.9, "spread": 4.2}, "perfect crystal": {"r²SCAN": -37.4, "PBEsol": -42.2, "RPBE": -34.5, "spread": 7.7}}, "at_400_C": {"easiest direction": {"r²SCAN": -10.9, "PBEsol": -11.8, "RPBE": -9.5, "spread": 2.3}, "perfect crystal": {"r²SCAN": -14.7, "PBEsol": -17.4, "RPBE": -13.1, "spread": 4.3}}}}, "structures": {"of": "Ar in place of Ru, with one Ru vacancy, at the boundary, relaxed in r²SCAN", "cell_A": [[4.2623, 7.1544, 0.0], [-4.2623, 7.1544, 0.0], [0.0, 0.0, 24.4834]], "boundary_at_z_A": 12.24, "symbols": "Ru Ru Ru Ru Ru Ru Ru Ru Ru Ru Ru Ru Ru Ru Ru Ru Ru Ru Ru Ru Ru Ru Ru Ru Ru Ru Ru Ru Ru Ru Ru Ru Ru Ru Ru Ru Ru Ru Ru Ru Ru Ru Ru Ru Ru Ru Ru Ru Ru Ru Ru Ru Ru Ru Ru Ru Ru Ru Ru Ru Ru Ru Ru Ru Ru Ru Ru Ru Ru Ru Ru Ru Ru Ru Ru Ru Ru Ru Ru Ru Ru Ru Ru Ru Ru Ru Ru Ru Ru Ru Ru Ru Ru Ru Ru Ru Ru Ru Ru Ru Ru Ru Ru Ru Ru Ru Ar", "lowest_form_A": [[1.07, 2.71, 0.56], [3.2, 4.31, 0.59], [1.07, 0.13, 0.99], [3.2, 1.68, 1.77], [1.07, 2.33, 22.51], [3.2, 6.45, 23.43], [1.07, 4.99, 23.68], [3.2, 1.66, 23.88], [1.07, 9.87, 0.56], [3.2, 11.46, 0.59], [1.07, 7.28, 0.99], [3.2, 8.84, 1.77], [1.07, 9.48, 22.51], [3.2, 13.6, 23.43], [1.07, 12.14, 23.68], [3.2, 8.81, 23.88], [1.07, 4.81, 2.08], [3.2, 6.3, 2.35], [1.07, 2.22, 3.13], [3.2, 3.77, 3.31], [1.07, 6.83, 3.84], [3.2, 1.19, 4.29], [1.07, 4.28, 4.78], [3.19, 5.82, 5.05], [1.07, 1.71, 5.74], [3.19, 3.24, 5.99], [1.07, 6.32, 6.57], [3.19, 0.69, 6.93], [1.07, 3.78, 7.47], [3.2, 5.29, 7.68], [1.07, 1.24, 8.42], [3.2, 2.74, 8.69], [1.07, 5.79, 9.15], [3.14, 0.19, 9.55], [1.06, 3.24, 10.17], [3.22, 4.77, 10.3], [1.07, 0.76, 11.23], [3.18, 2.22, 11.41], [3.22, 4.5, 12.76], [1.06, 2.91, 12.83], [3.37, 7.06, 13.29], [1.07, 5.49, 13.88], [3.21, 2.38, 14.3], [1.06, 0.91, 14.61], [3.19, 4.94, 15.35], [1.07, 3.43, 15.52], [3.19, 0.34, 16.08], [1.07, 5.97, 16.44], [3.19, 2.88, 17.01], [1.07, 1.35, 17.28], [3.19, 5.46, 17.96], [1.07, 3.92, 18.22], [3.2, 0.83, 18.75], [1.07, 6.46, 19.15], [3.2, 3.38, 19.68], [1.07, 1.86, 19.91], [3.2, 5.92, 20.63], [1.07, 4.39, 20.91], [3.2, 1.33, 21.34], [1.07, 6.96, 21.79], [3.2, 3.91, 22.4], [1.07, 11.96, 2.07], [3.2, 13.45, 2.35], [1.07, 9.38, 3.13], [3.2, 10.93, 3.31], [1.07, 13.99, 3.84], [3.2, 8.35, 4.29], [1.07, 11.43, 4.78], [3.2, 12.97, 5.05], [1.07, 8.85, 5.75], [3.2, 10.39, 5.99], [1.07, 13.48, 6.53], [3.21, 7.84, 6.93], [1.07, 10.92, 7.45], [3.19, 12.44, 7.68], [1.07, 8.37, 8.37], [3.19, 9.89, 8.68], [1.07, 12.93, 9.11], [3.25, 7.34, 9.55], [1.07, 10.39, 10.15], [3.17, 11.93, 10.3], [3.22, 9.36, 11.41], [1.06, 12.7, 11.64], [3.18, 11.65, 12.76], [1.07, 10.12, 12.85], [3.02, 14.22, 13.29], [1.07, 12.59, 14.02], [3.18, 9.54, 14.3], [1.07, 8.03, 14.62], [3.2, 12.1, 15.35], [1.07, 10.55, 15.57], [3.2, 7.49, 16.08], [1.07, 13.12, 16.52], [3.2, 10.04, 17.01], [1.07, 8.49, 17.27], [3.2, 12.61, 17.96], [1.07, 11.07, 18.23], [3.2, 7.98, 18.75], [1.07, 13.62, 19.16], [3.2, 10.54, 19.68], [1.07, 9.01, 19.91], [3.2, 13.08, 20.63], [1.07, 11.55, 20.91], [3.2, 8.49, 21.34], [1.07, 14.12, 21.79], [3.2, 11.06, 22.4], [1.06, 6.95, 11.58]], "top_of_the_easiest_route_A": [[1.07, 2.71, 0.56], [3.2, 4.31, 0.59], [1.07, 0.13, 0.99], [3.2, 1.68, 1.77], [1.07, 2.33, 22.51], [3.2, 6.45, 23.43], [1.07, 4.99, 23.68], [3.2, 1.66, 23.88], [1.07, 9.87, 0.56], [3.2, 11.46, 0.59], [1.07, 7.28, 0.99], [3.2, 8.84, 1.77], [1.07, 9.48, 22.51], [3.2, 13.6, 23.43], [1.07, 12.14, 23.68], [3.2, 8.81, 23.88], [1.07, 4.8, 2.07], [3.2, 6.29, 2.35], [1.07, 2.22, 3.13], [3.2, 3.77, 3.31], [1.07, 6.83, 3.84], [3.2, 1.19, 4.29], [1.07, 4.27, 4.77], [3.2, 5.81, 5.05], [1.07, 1.69, 5.75], [3.19, 3.24, 5.98], [1.07, 6.32, 6.52], [3.2, 0.67, 6.92], [1.06, 3.76, 7.45], [3.2, 5.28, 7.69], [1.07, 1.2, 8.39], [3.2, 2.72, 8.68], [1.07, 5.79, 9.1], [3.12, 0.17, 9.58], [1.07, 3.23, 10.1], [3.22, 4.78, 10.32], [1.07, 0.49, 11.36], [3.1, 2.22, 11.36], [3.1, 4.48, 12.82], [1.06, 2.87, 12.82], [1.07, 5.51, 14.01], [3.2, 2.38, 14.29], [1.06, 0.82, 14.6], [3.22, 4.97, 15.31], [1.06, 3.39, 15.54], [3.18, 0.34, 16.1], [1.07, 5.99, 16.52], [3.2, 2.9, 17.02], [1.07, 1.36, 17.26], [3.2, 5.45, 17.97], [1.07, 3.92, 18.22], [3.2, 0.84, 18.76], [1.07, 6.46, 19.16], [3.2, 3.39, 19.68], [1.07, 1.86, 19.91], [3.2, 5.93, 20.63], [1.07, 4.4, 20.92], [3.19, 1.33, 21.34], [1.06, 6.96, 21.79], [3.2, 3.91, 22.4], [1.07, 11.96, 2.08], [3.19, 13.45, 2.35], [1.07, 9.37, 3.13], [3.2, 10.92, 3.31], [1.07, 13.98, 3.85], [3.2, 8.34, 4.29], [1.07, 11.43, 4.78], [3.19, 12.97, 5.05], [1.07, 8.85, 5.76], [3.2, 10.39, 5.98], [1.07, 13.46, 6.57], [3.2, 7.83, 6.92], [1.07, 10.9, 7.46], [3.19, 12.43, 7.69], [1.07, 8.36, 8.37], [3.2, 9.87, 8.68], [1.07, 12.91, 9.23], [3.28, 7.32, 9.58], [1.06, 10.4, 10.13], [3.17, 11.93, 10.31], [1.06, 5.35, 11.57], [3.3, 9.38, 11.36], [1.07, 12.83, 12.83], [3.29, 11.63, 12.82], [1.06, 10.28, 12.8], [3.2, 14.17, 13.49], [-1.07, 14.17, 13.49], [3.19, 9.54, 14.29], [1.06, 8.06, 14.68], [3.17, 12.13, 15.31], [1.06, 10.58, 15.54], [3.21, 7.5, 16.1], [1.07, 13.14, 16.48], [3.2, 10.05, 17.02], [1.07, 8.54, 17.26], [3.2, 12.61, 17.97], [1.06, 11.08, 18.22], [3.19, 7.99, 18.76], [1.07, 13.62, 19.12], [3.2, 10.54, 19.68], [1.07, 9.02, 19.92], [3.19, 13.08, 20.63], [1.07, 11.55, 20.91], [3.2, 8.49, 21.34], [1.06, 14.12, 21.78], [3.2, 11.06, 22.4], [1.07, 7.78, 11.63]]}, "notes_on_the_results": {"doubts": ["For Ar as an interstitial, or on a site beside an interstitial Ru atom, at the boundary: at its highest point along [4-510] the two sides have sheared by 0.4 Å, which one defect couldn't do to a wide boundary, so that barrier may depend on the cell's width.", "For Ar as an interstitial, or on a site beside an interstitial Ru atom, at the boundary: its highest hop along [0001] moves 3 atoms at once, by 6.6 Å in all, in a cell only 8.3 Å wide, so its barrier may depend on that width."]}, "run_times": ["search for forms and paths on the learned potential PET-MAD, 29 runs (95 to 109 atoms): 2 to 1,089 s each on 8 vCPUs (AMD EPYC, Intel Xeon).", "search for forms and paths on the learned potential PET-MAD, 3 runs (107 to 109 atoms): 25 to 3,942 s each on 16 vCPUs (AMD EPYC, Intel Xeon).", "force constants on the learned potential PET-MAD, from which DFT's optimiser starts, 17 runs (107 to 109 atoms): 27 to 196 s each on 8 vCPUs (AMD EPYC, Intel Xeon).", "r²SCAN relaxations of forms, paths and saddles in the DFT code, 29 runs (107 to 109 atoms): 11 to 174 s each on one H100.", "r²SCAN single point, with a search for lower electronic states, in the DFT code, 20 runs (107 to 109 atoms): 35 to 60 s each on one H100.", "PBEsol stresses of the perfect crystal, for its lattice, in the DFT code (2 atoms): 13 s on 16 vCPUs (AMD EPYC).", "PBEsol single point, with a search for lower electronic states, in the DFT code, 13 runs (95 to 109 atoms): 238 to 792 s each on 8 vCPUs (AMD EPYC, AMD EPYC 9755, Intel Xeon).", "RPBE stresses of the perfect crystal, for its lattice, in the DFT code (2 atoms): 13 s on 16 vCPUs (AMD EPYC).", "RPBE single point, with a search for lower electronic states, in the DFT code, 13 runs (95 to 109 atoms): 251 to 839 s each on 8 vCPUs (AMD EPYC, AMD EPYC 9755, Intel Xeon).", "r²SCAN single point, with a search for lower electronic states, in the DFT code (108 atoms): 37 s on one H200.", "r²SCAN relaxations of forms, paths and saddles in the DFT code, 6 runs (95 to 96 atoms): 194 to 857 s each on 8 vCPUs (AMD EPYC 9755).", "r²SCAN single point, with a search for lower electronic states, in the DFT code, 7 runs (95 to 96 atoms): 676 to 1,299 s each on 8 vCPUs (AMD EPYC, AMD EPYC 9755)."]}